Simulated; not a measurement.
{"formula": "AcScZn2Al2", "space_group": "P-3m1", "property": "electric field gradients and quadrupole couplings", "method": {"name": "r²SCAN", "program": "dft", "known_error": "These runs use the DFT code's usual PAW data, as the ground state did."}, "notes": ["The gradients are for atoms at rest. Vzz is the tensor's principal value of largest size. A coupling is the size of eQVzz/h, for the isotope's tabulated quadrupole moment Q (Stone, IAEA, INDC(NDS)-0833, 2021).", "We haven't compared a gradient at Ac with measurement, so the known error doesn't cover it.", "The gradients are those of the magnetic state, whose order, uneven filling of the orbitals or slight distortion can give a site a gradient or an asymmetry that the structure's symmetry forbids. Where it makes a site's atoms differ, the largest is given. An NQR line leaves out the hyperfine field of that order, which would split it.", "The values leave out spin–orbit coupling."], "caution": "Some of these results are doubtful; see the notes after them.", "values": {"sites": {"Ac": {"Vzz_1e21_V_per_m2": -19.2, "asymmetry": 0.0}, "Sc": {"Vzz_1e21_V_per_m2": -1.17, "asymmetry": 0.0, "isotope": "45Sc", "quadrupole_coupling_size_MHz": 6.24, "highest_NQR_line_MHz": 1.34}, "Zn": {"Vzz_1e21_V_per_m2": 4.59, "asymmetry": 0.0, "isotope": "67Zn", "quadrupole_coupling_size_MHz": 13.5, "highest_NQR_line_MHz": 4.06}, "Al": {"Vzz_1e21_V_per_m2": 1.77, "asymmetry": 0.0, "Vzz_axis": "along c", "isotope": "27Al", "quadrupole_coupling_size_MHz": 6.28, "highest_NQR_line_MHz": 1.88}}}, "structure": {"cell": {"a": 4.434, "c": 7.707}, "sites": [["Ac", "1a", 0, 0, 0], ["Sc", "1b", 0, 0, 0.5], ["Zn", "2d", "1/3", "2/3", 0.3161], ["Al", "2d", "1/3", "2/3", 0.6977]], "relaxed_in": "r²SCAN", "starting_structure": "a calculated one from the Alexandria database"}, "ground_state": {"method": "r²SCAN", "program": "dft", "energy_above_hull_meV_per_atom": 0, "magnetic_order": "ferromagnetic", "kind_of_order_is_decided_in_this_method": false}, "notes_on_the_results": {"notes": ["By Löwdin's projections in the DFT code, Al's p orbital along the axis of Vzz holds 0.93 electrons, and the two across it 1.00 each on average. These counts move charge from anions to cations, so they compare only between sites with like neighbours, and to about 0.03 electron. In our tests an imbalance of under 0.2 electron followed the gradient poorly.", "At Ac, Sc and Zn, a coarser mesh of k-points may change the gradient by up to a quarter, or by 0.04 × 10²¹ V/m² where it is small.", "The remaining notes are on the crystal's structure and ground state.", "The magnetic order is undecided, since the lowest states are too close to rank with confidence. DFT often gives a metal weak moments that the real one lacks, so this one's may not be real."]}, "run_times": {"this_property": ["r²SCAN single point with electric field gradients (6 atoms, 3,600 k-points, spin-polarised): 3.1 min on 4 vCPUs (Intel Xeon).", "r²SCAN single point with electric field gradients on a coarser k-mesh as a check (6 atoms, 1,764 k-points, spin-polarised): 2.0 min on 4 vCPUs (Intel Xeon).", "r²SCAN single point (6 atoms, 847 k-points, spin-polarised): 36 s on 4 vCPUs (AMD EPYC).", "Together these used 23 vCPU-minutes."]}}